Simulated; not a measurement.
{"formula": "KTl2Zn2F7", "space_group": "I4/mmm", "property": "electric field gradients and quadrupole couplings", "method": {"name": "r²SCAN", "program": "dft", "known_error": "In our tests on 74 crystals, 83 quadrupole couplings of various elements lay typically 10% from the measured ones, and within 25% four times in five, though small ones can be far off."}, "notes": ["The gradients are for atoms at rest. Vzz is the tensor's principal value of largest size. A coupling is the size of eQVzz/h, for the isotope's tabulated quadrupole moment Q (Stone, IAEA, INDC(NDS)-0833, 2021). A site's number counts its element's sites in the structure's order.", "Spin–orbit coupling is left out, which can move the gradients at and beside Tl. In our tests it moved some heavy elements' by next to nothing, and Bi's in Bi₂Se₃ by over half.", "We haven't compared a gradient at Tl with measurement, so the known error doesn't cover it.", "The remaining notes are on the crystal's structure and ground state.", "Without spin–orbit coupling, the gap in r²SCAN of a halide of Tl or Pb is typically about 10% too narrow.", "With spin–orbit coupling a gap in r²SCAN is usually too narrow, so it needn't be nearer the real one than the gap without."], "values": {"sites": {"K": {"Vzz_1e21_V_per_m2": 0.054, "asymmetry": 0.0, "isotope": "39K", "quadrupole_coupling_size_MHz": 0.079, "highest_NQR_line_MHz": 0.04}, "Tl": {"Vzz_1e21_V_per_m2": 1.53, "asymmetry": 0.0}, "Zn": {"Vzz_1e21_V_per_m2": -1.73, "asymmetry": 0.0, "Vzz_axis": "along c (towards a neighbouring F)", "isotope": "67Zn", "quadrupole_coupling_size_MHz": 5.09, "highest_NQR_line_MHz": 1.53}, "F1": {"Vzz_1e21_V_per_m2": 9.54, "asymmetry": 0.0}, "F2": {"Vzz_1e21_V_per_m2": 4.77, "asymmetry": 0.0}, "F3": {"Vzz_1e21_V_per_m2": 8.37, "asymmetry": 0.05}}}, "structure": {"cell": {"a": 4.077, "c": 22.045}, "sites": [["K", "2a", 0, 0, 0], ["Tl", "4e", 0, 0, 0.1849], ["Zn", "4e", 0, 0, 0.4082], ["F", "2b", 0, 0, 0.5], ["F", "4e", 0, 0, 0.3178], ["F", "8g", 0, 0.5, 0.0901]], "relaxed_in": "r²SCAN", "starting_structure": "a calculated one, made by putting other elements into a structure from the Materials Project or the Crystallography Open Database and relaxing it with the learned potential PET-OMat"}, "ground_state": {"method": "r²SCAN", "program": "dft", "energy_above_hull_meV_per_atom": 0, "magnetic_order": "none"}, "run_times": {"this_property": ["r²SCAN single point with electric field gradients (12 atoms, 243 k-points): 18 s on 4 vCPUs (Intel Xeon)."]}}